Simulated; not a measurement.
{"formula": "BiMgO3", "space_group": "R3", "property": "band gap", "method": {"name": "HSE06, without phonons or spin–orbit coupling, but for the values that name the coupling", "program": "dft", "known_error": "In our tests on 150 semiconductors to which it gave 1 to 4 eV, HSE06 missed the measured gap by 0.3 eV on average, and was up to about 1 eV too narrow in ionic ones."}, "notes": ["HSE06's band edges were sought on its k-mesh, at points where the ground state's bands lie at or near their edges, and where its own levels pointed to a narrower gap. So a place that symmetry doesn't fix is usually taken from those bands, and is only rough.", "The change that spin–orbit coupling makes to the gap is from HSE06 made self-consistent with it.", "Coordinates of k are in the reciprocal axes of the conventional cell."], "values": {"band_gap_eV": 1.98, "gap_type": "indirect", "valence_top_at": "near k = (0.19, −0.14, 1.5)", "conduction_bottom_at": "Γ", "least_direct_gap_eV": 2.63, "least_direct_gap_at": "near k = (0.3, −0.06, 0.12)", "band_gap_with_spin_orbit_eV": 1.98, "least_direct_gap_with_spin_orbit_eV": 2.62}, "structure": {"cell": {"a": 5.542, "c": 14.216}, "sites": [["Bi", "3a", 0, 0, 0], ["Bi", "3a", 0, 0, 0.2738], ["Mg", "3a", 0, 0, 0.4829], ["Mg", "3a", 0, 0, 0.7745], ["O", "9b", 0.017, 0.313, 0.8731], ["O", "9b", 0.0289, 0.6151, 0.0435]], "relaxed_in": "r²SCAN", "starting_structure": "a calculated one from the Alexandria database"}, "ground_state": {"method": "r²SCAN", "program": "dft", "energy_above_hull_meV_per_atom": 76, "band_gap_eV": 1.25, "band_gap_with_spin_orbit_eV": 1.25, "magnetic_order": "none"}, "run_times": {"this_property": ["HSE06 single point with band energies, 2 runs (10 atoms): 12 s (3×3×3 k-mesh, bands at 2 k-points) and 26 s (5×5×5 k-mesh, bands at 5 k-points) on 16 vCPUs (AMD EPYC).", "HSE06+SOC single point with band energies (10 atoms, 3×3×3 k-mesh, bands at 2 k-points): 72 s on 16 vCPUs (AMD EPYC).", "Together these used 29 vCPU-minutes."]}}